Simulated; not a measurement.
{"title": "Sc dissolved in β-W", "series": ["Guests in β-W, on the host's site", "Sc in elemental metals, on the host's site"], "method": "Plane-wave PAW DFT in our DFT code, in a neutral periodic cell of the ideal crystal, of fixed size, at 0 K, with no zero-point energy or spin–orbit coupling. The learned potential PET-OMat-S 1.0 proposed starting structures, and gives none of the values. r²SCAN relaxed them with quicker settings: a 2×2×2 k-mesh, a smearing of 0.2 eV, coarser grids, larger cores for a host's late metals, and plane waves that fade out around 390 eV. r²SCAN's energies are single points at those structures, on a 5×5×5 mesh (interpolated from a coarser one) with that cutoff at 390 eV and a search for lower electronic and magnetic states, and are extrapolated from a smearing of 0.1 eV to none. PBEsol, RPBE and optB86b-vdW gave single points on the coarse mesh, with spin only where r²SCAN has moments and with those structures stretched to each one's own lattice, and take r²SCAN's correction for the mesh.", "definitions": "A solution energy is that of putting one guest atom in the crystal, and is positive where that costs energy. The guest comes from hexagonal close-packed Sc. A removed host atom joins the host. A relaxation volume is by how much the defect would swell a free crystal, from the cell's pressure. The strain energy is roughly what that swelling would take off the solution energy, and hasn't been taken off. A route's highest saddle includes the making of any vacancy, and so is its activation energy in equilibrium, along its easiest direction. Routes and sites that aren't listed aren't compared, and may be lower.", "known_errors": "These solution energies haven't been checked against measurements. In metals, solutes' activation energies by vacancies were on average 6% off the measured ones, and their differences 74%. That misses our mark for the differences. In tests, a final mesh 1.6 times as dense moved 9 solution energies by 0.03 eV on average (0.9% of their size, and 0.06 eV at most). Cells of twice the size moved 15 solution energies by 0.05 eV on average (1.4% of their size, and 0.19 eV at most). VASP in our DFT code's place moved 9 solution energies by 0.01 eV on average (0.3% of their size, and 0.03 eV at most).", "host": {"name": "β-W", "structure": "A15 (the β phase)", "space_group": "Pm-3n (223)", "r²SCAN lattice constants, Å": [5.054, 5.054, 5.054], "r²SCAN bulk modulus, GPa": 314, "supercell": "128 sites, at least 14.29 Å from their images"}, "sites": {"on the W site": {"solution energy, eV": {"r²SCAN": 0.66, "PBEsol": 0.59, "RPBE": 0.67, "optB86b-vdW": 0.5}, "agreement": "r²SCAN, PBEsol, RPBE and optB86b-vdW put it from 0.50 to 0.67 eV, a spread of 26% of r²SCAN's value.", "in r²SCAN": {"guest's nearest atoms' distances, Å": {"W": [2.58, 2.58, 2.86, 2.86, 2.86, 2.86, 3.1, 3.1, 3.1, 3.1, 3.1, 3.1, 3.1, 3.1]}, "guest's Bader charge, e": 1.4, "guest's Bader volume, Å³": 9.3, "guest's moment, μB": 0.0, "relaxation volume, Å³": 2.6, "those distances in the perfect crystal, Å": {"W": [2.53, 2.53, 2.83, 2.83, 2.83, 2.83, 3.09, 3.09, 3.09, 3.09, 3.09, 3.09, 3.09, 3.09]}, "guest's distance from the site, Å": 0.0, "largest move of a host atom, Å": 0.05, "strain energy of the fixed cell, eV": 0.0, "atoms around the guest (x y z from it, Å)": "W -2.58 0.00 0.00; W 2.58 0.00 0.00; W 1.28 -2.55 0.00; W -1.28 0.00 -2.56; W 1.28 2.56 0.00; W -1.28 0.00 2.56; W -1.26 -2.53 -1.27; W -1.26 -2.53 1.27; W -1.26 2.53 -1.27; W -1.26 2.53 1.27; W 1.26 -1.27 -2.53; W 1.26 -1.27 2.53; W 1.26 1.27 -2.53; W 1.26 1.27 2.53", "each Wyckoff site's energy over the lowest, with the quicker settings, eV": [["2a", 0.68], ["6c", 0.0]]}}}, "compared": {"each route's highest saddle over the guest on its lowest site, eV": {"by vacancies": {"r²SCAN": 6.67, "PBEsol": 6.55, "RPBE": 6.22, "optB86b-vdW": 6.38}}}, "run_times": ["r²SCAN relaxation of the perfect supercell, in our DFT code (128 atoms): 149 s on 16 vCPUs (AMD EPYC).", "r²SCAN single points at the full cutoff, on the fine mesh with a search for lower electronic states, and on the coarse mesh, in our DFT code (128 atoms): 1,585 s on 16 vCPUs (AMD EPYC).", "single points in PBEsol, RPBE, optB86b-vdW, in our DFT code (128 atoms): 244 s on 8 vCPUs (AMD EPYC).", "relaxations of a reference crystal or molecule in each functional, in our DFT code, 6 runs (1 to 8 atoms): 4 to 27 s each on 8 vCPUs (AMD EPYC, Intel Xeon).", "a search for single sites' forms with the learned potential PET-OMat-S 1.0, which only proposes structures (128 atoms): 138 s on 4 vCPUs (AMD EPYC).", "r²SCAN relaxations of one site, in our DFT code (128 atoms): 537 s on 8 vCPUs (AMD EPYC 9755).", "r²SCAN single points at the full cutoff, on the fine mesh with a search for lower electronic states, and on the coarse mesh, in our DFT code (128 atoms): 50 s on one H100.", "single points in PBEsol, RPBE, optB86b-vdW, in our DFT code (128 atoms): 14 s on one H100."]}